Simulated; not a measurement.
{"formula": "Ni4CuAl", "space_group": "P-1", "property": "relaxed structure and formation energy", "method": {"name": "r²SCAN", "program": "dft", "known_error": "On magnetic metals in our tests, it missed measured formation enthalpies by 0.08 eV per atom and volumes by 2% on average. Its competing phases and elements may have used any of our builds. Put on one zero, their energies agreed within 0.13 meV per atom in nine of ten, but about one magnetic run in fifty ended in another state."}, "notes": ["A learned potential took the relaxation's first steps, and DFT finished it. No distortion of lower symmetry was looked for, except any that an order of spins or orbitals brings, so the crystal may be unstable against one.", "The hull is built from a list of measured and predicted phases of these elements, in the same method. Most of those were relaxed by a learned potential and then loosely by DFT, which in a few left the potential's cell as it was.", "In our tests the cohesive energies of 22 transition metals missed by 0.4 eV per atom on average, and a compound carries its elements' errors in proportion.", "The states at the Fermi level are averaged over about 0.1 eV.", "A label such as Ni1 counts that element's sites, in the structure's order.", "The formation energy is relative to ferromagnetic fcc Ni, fcc Cu and fcc Al.", "Our list of phases has no other structure of this formula, so none was compared."], "caution": "Some of these results are doubtful; see the notes after them.", "values": {"formation_energy_eV_per_atom": -0.201, "energy_above_hull_meV_per_atom": 82, "cohesive_energy_eV_per_atom": 4.55, "band_gap_eV": 0.0, "states_at_fermi_level_per_eV_per_atom": 0.8, "unenhanced_sommerfeld_coefficient_mJ_per_K2_per_mol_of_atoms": 1.88, "density_g_per_cm3": 8.18, "volume_Å3_per_atom": 11.01, "magnetic_order": "ferromagnetic", "kind_of_order_is_decided_in_this_method": false, "net_moment_μB_per_formula_unit": 1.09, "dimensions_of_bonding": 3, "is_polar": false, "nearest_neighbours_Å": {"Ni–Al": 2.42, "Ni–Ni": 2.43, "Cu–Cu": 2.45}, "neighbours": {"Ni1": "8 Ni at 2.44 to 2.57 Å, 2 Al at 2.45 and 2.51 Å and 2 Cu at 2.49 and 2.50 Å [cuboctahedron]", "Ni2": "6 Ni at 2.47 to 2.57 Å, 3 Cu (1 at 2.49, 1 at 2.52 and 1 at 2.53 Å) and 3 Al (1 at 2.49, 1 at 2.50 and 1 at 2.51 Å) [cuboctahedron]", "Ni3": "9 Ni at 2.43 to 2.56 Å, 2 Al at 2.45 and 2.47 Å and 1 Cu at 2.51 Å [cuboctahedron]", "Ni4": "2 Al at 2.42 and 2.47 Å, 8 Ni at 2.43 to 2.61 Å and 2 Cu at 2.46 and 2.50 Å [cuboctahedron]", "Cu": "2 Cu at 2.45 and 2.52 Å, 8 Ni at 2.46 to 2.53 Å and 2 Al at 2.56 and 2.59 Å [cuboctahedron]", "Al": "9 Ni at 2.42 to 2.51 Å, 2 Cu at 2.56 and 2.59 Å and 1 Al at 2.74 Å [cuboctahedron]"}, "lowest_mixture_of_other_formulas": [{"formula": "Ni3Al", "space_group": "Pm-3m", "share_of_atoms": 0.667, "formation_energy_eV_per_atom": -0.424, "structure_is_from": "the Materials Project"}, {"formula": "Cu", "share_of_atoms": 0.167}, {"formula": "Ni", "share_of_atoms": 0.167}], "energy_above_that_mixture_meV_per_atom": 82}, "structure": {"cell": {"a": 4.307, "b": 5.57, "c": 6.147, "alpha": 111.25, "beta": 90.96, "gamma": 104.56}, "sites": [["Ni", "2i", 0.044, 0.383, 0.2981], ["Ni", "2i", 0.134, 0.1185, 0.8766], ["Ni", "2i", 0.2001, 0.8715, 0.457], ["Ni", "2i", 0.3712, 0.3691, 0.6294], ["Cu", "2i", 0.2864, 0.6234, 0.0418], ["Al", "2i", 0.4541, 0.1361, 0.2268]], "relaxed_in": "r²SCAN", "before_relaxation": {"source": "a calculated one from the Alexandria database", "space_group": "P-1", "cell": {"a": 4.352, "b": 5.632, "c": 6.21, "alpha": 111.09, "beta": 91.12, "gamma": 104.47}, "sites": [["Ni", "2i", 0.0427, 0.3804, 0.2971], ["Ni", "2i", 0.1358, 0.1188, 0.8773], ["Ni", "2i", 0.2006, 0.8736, 0.4573], ["Ni", "2i", 0.3716, 0.3703, 0.6297], ["Cu", "2i", 0.2864, 0.6239, 0.0422], ["Al", "2i", 0.4542, 0.1374, 0.2284]]}}, "notes_on_the_results": {"notes": ["The magnetic order is undecided, since the lowest states are too close to rank with confidence. DFT often gives a metal weak moments that the real one lacks, so this one's may not be real."]}, "run_times": {"relaxation_and_ground_state": ["The learned potential PET-OMat, first guess at the structure, which DFT may not use (12 atoms): 12 s on 4 vCPUs (AMD EPYC).", "r²SCAN single point (12 atoms, 72 k-points, spin-polarised): 41 s on 4 vCPUs (Intel Xeon).", "r²SCAN single point, 41 runs: from 13 s (12 atoms, 378 k-points, light settings) to 2.3 min (24 atoms, 192 k-points, spin-polarised, light settings) on 16 vCPUs, summing to 41 min.", "r²SCAN relaxation, 3 runs (spin-polarised): from 57 s (12 atoms, 324 k-points, 5 steps) to 3.2 min (24 atoms, 352 k-points, 5 steps) on 16 vCPUs (Intel Xeon), summing to 6.4 min.", "r²SCAN single point, 13 runs (spin-polarised, light settings): from 2.4 min (24 atoms, 189 k-points) to 15 min (24 atoms, 192 k-points) on 16 vCPUs, summing to 1.8 h.", "r²SCAN single point with band energies, 2 runs (12 atoms, 704 k-points, bands at 407 k-points, spin-polarised): 46 s each on 16 vCPUs (AMD EPYC).", "Together these used 41 vCPU-hours."]}}